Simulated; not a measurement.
{"formula": "RaPa2S5", "space_group": "I4/mcm", "property": "magnetic ground state among collinear orders", "method": {"name": "r²SCAN+rVV10", "program": "dft", "known_error": "On compounds of Ce, Yb and the actinides in our tests, it told rightly whether a magnet has a net moment or is an antiferromagnet in 29 of 41, and gave moments to 30 of 43 that have no magnetic order."}, "notes": ["The moments are spins alone, and a site's is that within a sphere whose radius is about 0.4 of its atom's shortest bond.", "The values with spin–orbit coupling rest on a further run, with no atom moved and the spins started along c. All the others leave it out.", "The polarisation is averaged over about 0.1 eV.", "Nearly all the compounds of Ra from which the hull is built are copies of like elements' compounds, so a missing competing phase is likelier than usual.", "Few compounds of Pa have been made, so a missing competing phase is likelier than usual.", "A partly filled 5f shell has several states in r²SCAN, and a calculation can end in one that is up to 0.1 eV per atom above the lowest, with another gap and another ranking of the magnetic orders.", "The moments on protactinium are the spins alone, without the orbital moment, which opposes the spin and is usually as large or larger. The real moments on protactinium, and their order, may be quite different, or they may vanish.", "r²SCAN+rVV10 can give a metal moments that are too large, or that the real one lacks, and can choose the wrong order."], "caution": "Some of these results are doubtful; see the notes after them.", "values": {"magnetic_order": "ferromagnetic", "kind_of_order_is_decided_in_this_method": false, "net_moment_μB_per_formula_unit": 2.0, "magnetisation_T": 0.12, "site_moments_μB": {"Pa": 0.78}, "spin_polarisation_at_fermi_level_percent": 93, "with_spin_orbit": {"sizes_of_spin_moments_μB": {"Pa": 0.7}, "net_spin_moment_μB_per_formula_unit": 1.87}, "without_it_on_the_same_k_points": {"sizes_of_spin_moments_μB": {"Pa": 0.78}, "net_spin_moment_μB_per_formula_unit": 2.0}, "list_of_orders": [{"order": "parallel spins", "energy_meV_per_magnetic_atom": 0}, {"order": "spins opposed in none of the Pa–Pa pairs at 3.39 Å, none at 4.02 Å, none at 5.68 Å and 1/3 at 7.23 Å", "energy_meV_per_magnetic_atom": 0.0}, {"order": "spins opposed in none of the Pa–Pa pairs at 3.39 Å, half at 4.02 Å, all at 5.68 Å and half at 7.23 Å", "energy_meV_per_magnetic_atom": 19.1}, {"order": "spins opposed in half of the Pa–Pa pairs at 3.39 Å, half at 4.02 Å, half at 5.68 Å and half at 7.23 Å", "energy_meV_per_magnetic_atom": 41}]}, "structure": {"cell": {"a": 7.55, "c": 13.914}, "sites": [["Ra", "4a", 0, 0, 0.25], ["Pa", "8h", 0.1586, 0.6586, 0], ["S", "4c", 0, 0, 0], ["S", "16l", 0.1471, 0.6471, 0.3745]], "relaxed_in": "r²SCAN+rVV10", "starting_structure": "a guess, made by putting other elements into another crystal's structure, with its cell estimated from like compounds, by learned potentials and a fit to DFT's volumes"}, "ground_state": {"method": "r²SCAN+rVV10", "program": "dft", "energy_above_hull_meV_per_atom": 0}, "notes_on_the_results": {"notes": ["By their coarse meshes of k-points, the list's energies can be several meV off.", "The magnetic order is undecided, since the lowest states are too close to rank with confidence. One of them has opposed spins and no net moment, and the values are for another. The pairs that S bridges at over 140° are Pa–S–Pa at 5.68 Å (180°).", "This is the lowest state found from 11 collinear starts. The list's distances and energies, per Pa, are from rougher runs with fewer k-points, on the structure relaxed from parallel spins. With the full k-points, and relaxed only where that promised a gain, the best other state lies within 0.1 meV per Pa of it. The list leaves out further states, from +42 up.", "It isn't a half-metal: the majority spin has a gap of 0.09 eV, but the bands that touch have opposite spins. r²SCAN puts the filled 5f levels of protactinium too high and the empty ones too low, which can close a gap, and then makes its magnetic order and spin polarisation unreliable.", "Spin–orbit coupling takes the ground state's density of states at the Fermi level from 0.21 to 0.47 per eV per atom."]}}